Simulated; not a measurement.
{"formula": "Au3Bi", "space_group": "Pmmn", "property": "Mössbauer parameters", "of": {"nucleus": "197Au"}, "method": {"name": "r²SCAN", "program": "dft", "known_error": "Those of linear gold(I) were 11 to 38% too small, and those of square-planar gold(III) up to 1.9 mm/s off, most of all where the measured one is near zero."}, "notes": ["Spin–orbit coupling is left out, which can move the gradients at and beside Au and Bi. In our tests it moved some heavy elements' by next to nothing, and Bi's in Bi₂Se₃ by over half."], "structure": {"origin_choice": 2, "cell": {"a": 4.534, "b": 5.971, "c": 6.212}, "sites": [["Au", "2a", 0.25, 0.25, 0.24], ["Au", "4e", 0.25, 0.0056, 0.6463], ["Bi", "2b", 0.25, 0.75, 0.1146]], "relaxed_in": "r²SCAN", "starting_structure": "a calculated one, made by putting other elements into a structure from the Materials Project or the Crystallography Open Database and relaxing it with the learned potential PET-OMat"}, "values": {"sites": {"Au1": {"isomer_shift_mm_per_s": null, "quadrupole_splitting_mm_per_s": 1.23, "Vzz_1e21_V_per_m2": 10.7, "asymmetry": 0.76, "Vzz_axis": "along c"}, "Au2": {"isomer_shift_mm_per_s": null, "quadrupole_splitting_mm_per_s": 1.15, "Vzz_1e21_V_per_m2": 10.7, "asymmetry": 0.31, "Vzz_axis": "at 87° to its shortest bond (to Au)"}}}, "ground_state": {"method": "r²SCAN", "program": "dft", "energy_above_hull_meV_per_atom": 48, "magnetic_order": "none"}, "notes_on_the_results": {"notes": ["The parameters are for atoms at rest. Velocities are for the γ ray of 77.3 keV. The splitting has the sign of eQVzz, for the ground level's tabulated quadrupole moment Q of +547 mb (Stone, IAEA, INDC(NDS)-0833, 2021). A site's number counts its element's sites in the structure's order.", "At Au1 the isomer shift comes out as +0.79 mm/s.", "At Au2 the isomer shift comes out as +0.61 mm/s.", "By Löwdin's projections in the DFT code, Au1's d orbitals hold 9.73 electrons, and dxy + dx²−y² − (dxz + dyz)/2 − dz² is −0.03, with z along the axis of Vzz; Au2's d orbitals hold 9.76 electrons, and dxy + dx²−y² − (dxz + dyz)/2 − dz² is −0.01, with z along the axis of Vzz. These counts move charge from anions to cations, so they compare only between sites with like neighbours, and to about 0.03 electron. A positive imbalance makes Vzz more positive, but uneven p orbitals, which aren't counted, often outweigh it.", "The isomer shift is against a source in Pt, from the density at the nucleus by a straight line that is fitted to the measured shifts of 12 sites. It misses those by nearly a fifth of their range, so the shift isn't given as a value."]}, "run_times": {"this_property": ["r²SCAN single point with electric field gradients (8 atoms, 2,340 k-points): 66 s on 4 vCPUs (Intel Xeon).", "r²SCAN single point with electric field gradients on a coarser k-mesh as a check (8 atoms, 1,080 k-points): 66 s on 4 vCPUs (Intel Xeon).", "r²SCAN single point (8 atoms, 588 k-points): 47 s on 4 vCPUs (Intel Xeon).", "Together these used 12 vCPU-minutes."]}}